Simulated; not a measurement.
{"formula": "Ga8SbAs7", "space_group": "F-43m", "property": "point defect", "of": {"defect": "Mg on Ga's site", "site": ["Ga", "16e", 0.6247, 0.6247, 0.6247]}, "method": {"name": "DD-RSH-CAM supercell at one k-point, with the atoms relaxed from where r²SCAN left them after a search in PBEsol, and corrected for its size, with r²SCAN's changes of energy in a larger supercell of 128 atoms", "program": "VASP 6.6.1, with our DFT code for the band gap and the permittivities, and pydefect 0.10.1 for the correction", "known_error": "Four deep acceptors' levels were 0.4 to 1.2 eV deeper than measured; those tests had no larger supercell and no relaxation in the hybrid."}, "notes": ["Those differ slightly, which adds to the error of any difference between the runs, and can by itself fail a check.", "Only the nearest neighbours are listed, so longer bonds may be left out. An element's sites are numbered in the order in which the structure lists them.", "A shallow level's depth isn't the hybrid's own, since the model takes its mass and permittivity from the study in r²SCAN.", "The remaining notes are on the crystal's structure and ground state.", "With spin–orbit coupling a gap in r²SCAN is usually too narrow, so it needn't be nearer the real one than the gap without."], "caution": "Some of these results are doubtful; see the notes after them.", "structure": {"cell": {"a": 11.455}, "sites": [["Ga", "16e", 0.1295, 0.1295, 0.1295], ["Ga", "16e", 0.6247, 0.6247, 0.6247], ["Sb", "4a", 0, 0, 0], ["As", "4b", 0.5, 0.5, 0.5], ["As", "24g", 0.0001, 0.25, 0.25]], "relaxed_in": "r²SCAN", "starting_structure": "an ordered model of a disordered alloy, made by putting other elements into a structure from the Materials Project or the Crystallography Open Database and relaxing it with the learned potential PET-OMat"}, "values": {"host_band_gap_eV": 1.02, "stable_charges": [0, -1], "transition_levels": [{"charges": "0/-1", "above_valence_band_eV": 0.03, "below_conduction_band_eV": 0.99, "kind": "shallow acceptor"}]}, "ground_state": {"method": "r²SCAN", "program": "our DFT code", "energy_above_hull_meV_per_atom": 18, "magnetic_order": "none"}, "notes_on_the_results": {"notes": ["Charges from +1 to −1 were calculated, in a supercell of 64 atoms whose images lie 11.5 Å apart. There, at one mean-value k-point, away from Γ, VASP relaxed 16 defect structures with PBEsol, and then, with r²SCAN, the best at each charge that the defect held. A relaxation stops, often at its first step in the second functional, once it is predicted to gain under 4 meV more in the first or 8 meV in the second, and that gain is counted. One that runs out of steps may have up to 50 meV left. The size correction (after Kumagai and Oba) uses a static permittivity of 13.2, from our DFT code's perturbation theory with r²SCAN. That functional gives this crystal a direct gap of only 0.55 eV, so the permittivity is a rough one, from a coarse k-mesh that avoids the points of high symmetry. Each of two sites of Ga had its own search through the charges. The numbers here are for the site Ga2, on which the defect costs least in r²SCAN, to within 0.05 eV, at a charge of −1.", "VASP then relaxed the perfect cell and two of the defect's structures in DD-RSH-CAM, on the same lattice. The perfect cell's atoms hardly moved. The valence-band top is the perfect cell's highest level, moved by r²SCAN's step from its k-point to the true top, and the gap of 1.0 eV is DD-RSH-CAM's by our DFT code. These values leave out spin–orbit coupling, which narrows the ground state's gap by 0.14 eV. DD-RSH-CAM's share of exact exchange falls from 100% at short range to 8% at long range, which is the inverse of the crystal's electronic permittivity, and is half way between at 0.4 Å.", "With r²SCAN, VASP also relaxed the states that are stable or nearly so in a larger supercell, of 128 atoms whose images lie 16.2 Å apart, and corrected them likewise. That changed their energies by +0.01 eV at −1. DD-RSH-CAM wasn't run in that cell, and its energies at those charges are given the same changes.", "As the Fermi level rises through the gap, the defect's charge goes from 0 to −1. (0/−1) is shallow: no deeper state of its hole was found, and a hydrogen-like model with a calculated band mass of 0.39 free-electron masses binds it by roughly 0.03 eV. No positive state was found to be stable in the gap.", "Counting from the valence-band top, the study from r²SCAN's energies, in HSE06's gap of 0.9 eV, has (0/−1) shallow, about 0.03 eV from the valence-band top by a hydrogen-like model.", "At a charge of −1, it has 4 As at 2.55 Å, where Ga had 4 As at 2.48 Å.", "In DD-RSH-CAM some of the charge is in a band at a charge of 0, so that state is left out.", "The defect's own relaxation in DD-RSH-CAM gained 0.00 eV at −1.", "The levels on the other site are only for information, and are from r²SCAN's energies in the first supercell, counted from HSE06's valence-band top. On Ga1 it costs 0.42 eV more in mid-gap, and has (0/−1) shallow, about 0.03 eV from the valence-band top by a hydrogen-like model.", "These further numbers aren't settled. A state at a charge of 0 isn't counted, since some of the charge is in a band. If it is counted, then by DD-RSH-CAM's own states, at 0 and −1, (0/−1) lies 0.09 eV above the valence-band top. The energy of so spread a hole depends on the cell. At its one k-point, the perfect crystal's highest filled level lies 0.21 eV below the valence-band top, and the hole gains up to 0.13 eV by exchange with itself.", "The remaining notes are on the crystal's structure and ground state.", "Without spin–orbit coupling, a narrow gap in r²SCAN of a compound of Sb, Te, Hg or Tl can be too wide as well as too narrow."]}, "run_times": {"this_property": ["Our DFT code, r²SCAN DFPT permittivity and Born charges with their ground state (16 atoms, 5×5×5 k-mesh, further k-points of its own for the field's response): 69 s on 16 vCPUs (AMD EPYC).", "Our DFT code, RPA@r²SCAN dielectric matrix at one q-point with its ground state (16 atoms, 1 k-point, 1,567 empty bands, 150 eV screening cutoff): 31 s on 16 vCPUs (AMD EPYC).", "Our DFT code, DD-RSH-CAM single point (16 atoms, 4×4×4 k-mesh): 1.9 min on 16 vCPUs (AMD EPYC).", "Our DFT code, r²SCAN single point (16 atoms, 3×3×3 k-mesh): 9 s on 4 vCPUs (Intel Xeon Platinum 8488C).", "Our DFT code, HSE06 single point (16 atoms, 4×4×4 k-mesh): 40 s on 16 vCPUs (AMD EPYC).", "Our DFT code, r²SCAN single point with band energies (16 atoms, 4×4×4 k-mesh, bands at 4 k-points): 15 s on 4 vCPUs (Intel Xeon 6975P-C).", "Our DFT code, r²SCAN DFPT permittivity and Born charges with their ground state (16 atoms, 3×3×3 k-mesh): 7.4 min on 4 vCPUs (Intel Xeon Platinum 8175M).", "Our DFT code, r²SCAN DFPT Γ-point phonons with their ground state (16 atoms, 3×3×3 k-mesh): 15 min on 16 vCPUs (AMD EPYC).", "pydefect, finite-size charge corrections, 16 runs: 2 to 3 s each on 4 vCPUs (AMD EPYC), summing to 33 s.", "Its runs, timed or not, include those on the perfect crystal, and the semilocal search for the defect's structures."]}}